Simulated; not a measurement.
{"formula": "Cs4RbBr5", "space_group": "I4/mmm", "property": "orbital make-up of the electronic states", "method": {"name": "r²SCAN+rVV10, with Löwdin's projections of the states", "program": "our DFT code", "known_error": "In our tests on 61 crystals, our DFT code and VASP agreed within 0.05 eV on a centre and 1 point on a share nine times in ten, but another choice of orbitals often changes a share by 10 to 60% of itself, and typically moves a centre by 0.1 eV, or by 0.3 for an early metal's d and 0.7 for a metal's p."}, "notes": ["Our DFT code projects the states on free atoms' orbitals, made orthogonal by Löwdin's method, and our own script averages over energy, so counts and shares are approximate.", "A shell's centre is the mean energy of the middle 80% of its filled states, over all its element's atoms, and its marks are the means around their 10% and 90% points. Its count includes its share of the bonds, so a formally empty shell has one too.", "Energies are from the valence-band top, and states are counted down to −17 eV. A shell may have gaps between its marks, so its centre is a mean and needn't be a level. Weight in a distant band can pull a mark far out, and the centre too.", "The shares of the highest filled and the lowest empty state are means over any states that are degenerate with them. Those within 0.3 eV can differ, since a flatter band nearby can outweigh that state.", "The empty d shell of Cs isn't projected on, so the other atoms' shares take in part of that weight.", "These states are calculated without spin–orbit coupling, which would split Br 4p, Cs 5p and Rb 4p.", "The remaining notes are on the crystal's structure and ground state.", "The gap of a halide in r²SCAN+rVV10 is typically 25 to 35% too narrow, by our tests."], "caution": "Some of these results are doubtful; see the notes after them.", "structure": {"cell": {"a": 5.064, "c": 35.738}, "sites": [["Cs", "4e", 0, 0, 0.1987], ["Cs", "4e", 0, 0, 0.4008], ["Rb", "2a", 0, 0, 0], ["Br", "2b", 0, 0, 0.5], ["Br", "4e", 0, 0, 0.0967], ["Br", "4e", 0, 0, 0.2997]], "relaxed_in": "r²SCAN+rVV10", "starting_structure": "a calculated one from the Alexandria database"}, "values": {"filled_shells": {"Cs 5p": {"electrons_per_atom": 6.0, "centre_eV": -6.22, "lower_mark_eV": -6.4, "upper_mark_eV": -6.1}, "Rb 4p": {"electrons_per_atom": 6.0, "centre_eV": -8.89, "lower_mark_eV": -8.9, "upper_mark_eV": -8.9}, "Br 4p": {"electrons_per_atom": 5.8, "centre_eV": -0.3, "lower_mark_eV": -0.6, "upper_mark_eV": -0.1}}, "shares_within_0.3_eV_of_the_valence_band_top_percent": {"Br 4p": 96, "the rest": 4}, "shares_within_0.3_eV_of_the_conduction_band_bottom_percent": {"Br 4p": 2, "the rest": 98}, "shares_of_the_highest_filled_state_percent": {"Br 4p": 98, "the rest": 2}, "shares_of_the_lowest_empty_state_percent": {"the rest": 100}}, "ground_state": {"method": "r²SCAN+rVV10", "program": "our DFT code", "energy_above_hull_meV_per_atom": 40, "magnetic_order": "none"}, "notes_on_the_results": {"notes": ["The highest energy at which Cs 5p holds most of the states is −6.06 eV, and the next band begins 5.25 eV above that. The highest energy at which Rb 4p holds most of the states is −8.86 eV, and the next band begins 2.35 eV above that.", "The rest of the states lies in shells that aren't named, such as most elements' outer s, or in no orbital, as between the atoms. At the conduction-band bottom it is so large that the named shells are a poor description. Most metals' empty p shells aren't projected on, so their neighbours' counts and shares take in part of that weight."]}, "run_times": {"this_property": ["Our DFT code, r²SCAN+rVV10 single point with density of states (10 atoms, 5×5×5 k-mesh, 11×11×11 k-mesh for the density of states): 65 s on 16 vCPUs (Intel Xeon)."]}}